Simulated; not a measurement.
{"formula": "Rb2KRhH6", "space_group": "Fm-3m", "property": "band gap", "method": {"name": "HSE06, without phonons or spin–orbit coupling, but for the values that name the coupling", "program": "dft", "known_error": "In our tests on 13 compounds of Ru, Rh or Os without moments, to which it gave under 2.3 eV, HSE06's gap was always wider than the measured one, by 0.35 eV on average."}, "notes": ["If this gap lies between the filled and the empty d levels of Rh, excitations within that shell can absorb light far below it.", "The change that spin–orbit coupling makes to the gap is from HSE06 made self-consistent with it."], "structure": {"cell": {"a": 8.55}, "sites": [["Rb", "8c", 0.25, 0.25, 0.25], ["K", "4a", 0, 0, 0], ["Rh", "4b", 0.5, 0.5, 0.5], ["H", "24e", 0.3047, 0, 0]], "relaxed_in": "r²SCAN", "starting_structure": "a calculated one from the Alexandria database"}, "values": {"band_gap_eV": 4.45, "gap_type": "indirect, but nearly direct", "valence_top_at": "Γ", "conduction_bottom_at": "X", "least_direct_gap_eV": 4.46, "least_direct_gap_at": "X", "band_gap_with_spin_orbit_eV": 4.3, "gap_type_with_spin_orbit": "indirect", "least_direct_gap_with_spin_orbit_eV": 4.34}, "ground_state": {"method": "r²SCAN", "program": "dft", "energy_above_hull_meV_per_atom": 0, "band_gap_eV": 3.28, "magnetic_order": "none"}, "run_times": {"this_property": ["HSE06 single point with band energies (10 atoms, 3×3×3 k-mesh, bands at 3 k-points): 7 s on 16 vCPUs (AMD EPYC).", "r²SCAN+SOC single point with band energies (10 atoms, 4×4×4 k-mesh, with a search for the band edges over many further k-points): 5 s on 16 vCPUs (AMD EPYC).", "HSE06+SOC single point with band energies (10 atoms, 3×3×3 k-mesh, bands at 1 k-point): 18 s on 16 vCPUs (AMD EPYC).", "Together these used 8.0 vCPU-minutes."]}}